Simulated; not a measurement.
{"formula": "Ba2CaWO6", "space_group": "I4/m", "property": "point defect", "of": {"defect": "interstitial H"}, "method": {"name": "r²SCAN supercell at one k-point, searched from several starting structures in PBEsol, corrected for its size, and set against HSE06's band edges", "program": "VASP 6.6.1, with our DFT code for the band edges and the permittivity, and pydefect 0.10.1 for the correction", "known_error": "This sort of defect wasn't checked systematically, but donors' levels deeper than 0.1 eV were 0.4 eV from measured ones on average, and anion vacancies' 0.6 eV; formation energies were 0.5 eV off for Schottky and Frenkel pairs, nearly all in halides, and a like calculation of neutral oxygen vacancies was 0.8 eV off."}, "notes": ["Charges from +1 to −1 were calculated, in a supercell of 60 atoms whose images lie 10.3 Å apart. There, at one mean-value k-point, away from Γ, VASP relaxed eleven defect structures with PBEsol, and then, with r²SCAN, the best at each charge that the defect held. A relaxation stops, often at its first step in the second functional, once it is predicted to gain under 4 meV more in the first or 8 meV in the second, and that gain is counted. One that runs out of steps may have up to 50 meV left. The size correction (after Kumagai and Oba) uses a static permittivity of 24 to 27 by axis.", "Only its likeliest places were calculated, so a lower one may have been missed. Only the nearest neighbours are listed, so longer bonds may be left out. In such a compound of W, HSE06's gap may be too wide as well as too narrow, and the levels' depths err with it. The edges' error also passes into the formation energies of charged states, and of those with a shallow or localised carrier.", "The remaining notes are on the crystal's structure and ground state.", "In a wide-gap oxide of Ti, V, Nb, Ta, Mo or W, the gap in r²SCAN is typically 0 to 15% below the measured edge of absorption, by our tests."], "structure": {"cell": {"a": 5.928, "c": 8.44}, "sites": [["Ba", "4d", 0, 0.5, 0.25], ["Ca", "2a", 0, 0, 0], ["W", "2b", 0, 0, 0.5], ["O", "4e", 0, 0, 0.2716], ["O", "8h", 0.2442, 0.2998, 0]], "relaxed_in": "r²SCAN", "starting_structure": "a measured one from the Crystallography Open Database"}, "values": {"host_band_gap_eV": 4.33, "stable_charges": [1, 0], "further_charges_may_be_stable": true, "transition_levels": [{"charges": "+1/0", "above_valence_band_eV": 3.73, "below_conduction_band_eV": 0.6, "kind": "electron localised at the defect"}], "formation_energy_with_fermi_level_at_valence_band_top_eV": {"+1": -1.78, "0": 1.95, "-1": 6.42}, "formation_energy_with_fermi_level_in_mid_gap_eV": 0.38, "growth_for_these_energies": {"favours_the_defect": "most", "chemical_potentials_from_elements_at_0_K_eV": {"H": -0.71}, "in_equilibrium_with": ["H₂ gas at 1000 K and 1 bar"]}, "unpaired_electrons": {"+1": 0, "0": 1}, "capture_of_a_carrier": {"charge_before": 0, "captures": "hole", "zero_phonon_line_eV": 3.72, "relaxation_energy_eV": 0.91, "mean_phonon_energy_meV": 82, "huang_rhys_factor": 11.1, "classical_barrier_to_nonradiative_capture_eV": 2.19, "emission_peak_if_radiative_eV": 2.82, "emission_width_at_300_K_eV": 0.67}}, "ground_state": {"method": "r²SCAN", "program": "our DFT code", "energy_above_hull_meV_per_atom": 0, "magnetic_order": "none"}, "notes_on_the_results": {"notes": ["Aligned by the mean electrostatic potential, HSE06's valence-band top lies 0.72 eV below r²SCAN's, and its conduction-band bottom 0.35 eV above r²SCAN's, whose gap is 3.25 eV with the supercell's settings. These values leave out spin–orbit coupling, which narrows the ground state's gap by 0.02 eV. Unless it is said below, a deep level stays put while those edges move, so its depth changes by that edge's shift.", "At the level (+1/0) the electron is localised on a single W (one with 6 O neighbours). Its energy is taken from the orbital that it fills, in the distorted cell with that orbital empty, since r²SCAN would spread it out, and moves with the conduction-band bottom from r²SCAN to HSE06. It isn't known whether the defect can turn negative, since no starting structure put a second electron into the first one's distortion.", "At a charge of +1, it has 1 O at 0.98 Å. At a charge of 0 the defect has the localised electron. 72% of its orbital is on one W, with 20% in all on three O nearby. The W's 6 bonds to O, of 1.83 to 2.19 Å, lengthen by between 0.01 and 0.08 Å.", "At a charge of −1 it or the atoms near it can rearrange, but the best such structure that was found misses being stable by 0.14 eV where it comes nearest: it has 1 W at 1.73 Å, 2 O at 2.06 Å and 2 Ba at 2.49 Å, and 2 O atoms have moved 0.6 to 0.7 Å away from it.", "At a charge of 0 the defect can capture a hole from the valence-band top, which frees 3.72 eV. The atoms then move, by 2.4 amu^½ Å in mass-weighted distance, and give 0.91 eV to phonons, so the emission peaks at 2.82 eV. Of that relaxation, 0.34 eV is the correction for the cell's size, mostly for the ions' polarisation beyond it. The motion and its forces are only those within the cell. By the forces that set off that motion, the phonons' mean energy is 82 meV, and so the Huang–Rhys factor is 11. That makes the band 0.64 eV wide at half its height in the cold, and 0.67 eV at 300 K. The two states' parabolas cross 2.2 eV up, which is the classical barrier to capture without light. Any error in HSE06's gap passes into these energies. Stiff modes rule the phonons' mean energy, so the Huang–Rhys factor is a lower bound. The hole is taken from its band's edge, though by this method it first traps itself in this crystal, by 0.68 eV, which would lower the zero-phonon line by as much. In our tests in GaN, this method's emission peaks were 0.15 to 0.9 eV too low.", "By this method an electron also traps itself in the perfect crystal, by 0.20 eV, so no more than the rest of its depth binds it to the defect.", "H₂ is taken as no richer than at 1000 K and 1 bar, and all else is at 0 K. Steam and hydrogen's other gaseous compounds are counted only as solids at 0 K, so in a crystal that hydrogen reduces easily the true formation energy is higher. With the Fermi level less than 1.78 eV above the valence-band top its energy is below zero, so it would form until it had pushed the Fermi level back."]}, "run_times": {"this_property": ["Our DFT code, HSE06 single point with band energies (10 atoms, 4×4×4 k-mesh, bands at 1 k-point): 28 s on 16 vCPUs (AMD EPYC).", "Our DFT code, r²SCAN single point with band energies (10 atoms, 5×5×5 k-mesh, bands at 4 k-points): 5 s on 4 vCPUs (AMD EPYC).", "Our DFT code, r²SCAN DFPT Γ-point phonons, permittivity and Born charges with their ground state (10 atoms, 4×4×4 k-mesh, further k-points of its own for the field's response): 15 s on 16 vCPUs (AMD EPYC).", "pydefect, finite-size charge corrections, 15 runs: 2 to 3 s each on 4 vCPUs (AMD EPYC), summing to 34 s.", "Its runs, timed or not, include those on the perfect crystal, and any on an element, but not those behind its hull of competing phases."]}}